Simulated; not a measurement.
{"formula": "Mg3PdGa12", "space_group": "P4/mmm", "property": "electric field gradients and quadrupole couplings", "method": {"name": "r²SCAN", "program": "dft", "known_error": "In our tests on 74 crystals, 83 quadrupole couplings of various elements lay typically 10% from the measured ones, and within 25% four times in five, though small ones can be far off."}, "notes": ["The gradients are for atoms at rest. Vzz is the tensor's principal value of largest size. A coupling is the size of eQVzz/h, for the isotope's tabulated quadrupole moment Q (Stone, IAEA, INDC(NDS)-0833, 2021). A site's number counts its element's sites in the structure's order."], "caution": "Some of these results are doubtful; see the notes after them.", "structure": {"cell": {"a": 4.109, "c": 16.421}, "sites": [["Mg", "1a", 0, 0, 0], ["Mg", "2g", 0, 0, 0.2556], ["Pd", "1b", 0, 0, 0.5], ["Ga", "1c", 0.5, 0.5, 0], ["Ga", "1d", 0.5, 0.5, 0.5], ["Ga", "2h", 0.5, 0.5, 0.2565], ["Ga", "4i", 0, 0.5, 0.1275], ["Ga", "4i", 0, 0.5, 0.3857]], "relaxed_in": "r²SCAN", "starting_structure": "a calculated one from the Alexandria database"}, "values": {"sites": {"Mg1": {"Vzz_1e21_V_per_m2": 0.03}, "Mg2": {"Vzz_1e21_V_per_m2": 0.14, "asymmetry": 0.0, "isotope": "25Mg", "quadrupole_coupling_size_MHz": 0.682, "highest_NQR_line_MHz": 0.204}, "Pd": {"Vzz_1e21_V_per_m2": null}, "Ga1": {"Vzz_1e21_V_per_m2": 3.02, "asymmetry": 0.0, "Vzz_axis": "along c", "isotope": "69Ga", "quadrupole_coupling_size_MHz": 12.5, "highest_NQR_line_MHz": 6.25}, "Ga2": {"Vzz_1e21_V_per_m2": -1.38, "asymmetry": 0.0, "Vzz_axis": "along c", "isotope": "69Ga", "quadrupole_coupling_size_MHz": 5.7, "highest_NQR_line_MHz": 2.85}, "Ga3": {"Vzz_1e21_V_per_m2": 2.97, "asymmetry": 0.0, "Vzz_axis": "along c", "isotope": "69Ga", "quadrupole_coupling_size_MHz": 12.3, "highest_NQR_line_MHz": 6.14}, "Ga4": {"Vzz_1e21_V_per_m2": 2.44, "asymmetry": 0.05, "Vzz_axis": "at right angles to c", "isotope": "69Ga", "quadrupole_coupling_size_MHz": 10.1, "highest_NQR_line_MHz": 5.04}, "Ga5": {"Vzz_1e21_V_per_m2": 1.87, "asymmetry": 0.36, "Vzz_axis": "at right angles to c", "isotope": "69Ga", "quadrupole_coupling_size_MHz": 7.74, "highest_NQR_line_MHz": 3.95}}}, "ground_state": {"method": "r²SCAN", "program": "dft", "energy_above_hull_meV_per_atom": 113, "magnetic_order": "none"}, "notes_on_the_results": {"notes": ["In 10²¹ V/m², Vzz comes out as +0.19 (asymmetry 0.00) at Pd. That isn't given as a value, since it changes much with the k-points.", "At Ga2, a coarser mesh of k-points changes the gradient by 7%.", "At Ga4, a coarser mesh of k-points changes the gradient by 12%.", "By Löwdin's projections, Ga1's p orbital along the axis of Vzz holds 0.61 electrons, and the two across it 0.80 each on average; Ga3's p orbital along the axis of Vzz holds 0.60 electrons, and the two across it 0.79 each on average; Ga4's p orbital along the axis of Vzz holds 0.62 electrons, and the two across it 0.79 each on average. These counts move charge from anions to cations, so they compare only between sites with like neighbours, and to about 0.03 electron. In our tests an imbalance of under 0.2 electron followed the gradient poorly.", "At Mg1 and Mg2, a coarser mesh of k-points may change the gradient by up to a quarter, or by 0.04 × 10²¹ V/m² where it is small.", "At Mg1 the asymmetry comes out as 0.00, and 25Mg's coupling and highest NQR line as 0.125 and 0.037 MHz. Only Vzz is given as a value, and it shows only that the gradient is near zero, since in a metal so small a one may be mostly the k-mesh's noise."]}, "run_times": {"this_property": ["r²SCAN single point with electric field gradients (16 atoms, 676 k-points): 26 s on 16 vCPUs (Intel Xeon).", "r²SCAN single point with electric field gradients (16 atoms, 324 k-points): 45 s on 4 vCPUs (Intel Xeon).", "r²SCAN single point (16 atoms, 768 k-points): 38 s on 16 vCPUs (Intel Xeon).", "Together these used 20 vCPU-minutes."]}}